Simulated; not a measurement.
{"material": "amorphous SiO₂/largely crystalline HfO₂ with an oxide layer of 75% Po and 25% La", "family": "dipole layers between amorphous silica and largely crystalline hafnia", "design": {"dopant": "La", "codopant": "Po", "share": 75}, "added_cations_1e14_per_cm2": {"La": 1.81, "Po": 5.44}, "method": "Learned potentials made this structure. NEP89 quenched the two films, and PET-MAD relaxed them, and then, with every mass set to 25 u, melted the middle of the stack at 5000 K, held it at 3200 K for 4.5 ps, cooled it to 1400 K in 9 ps and then to 100 K, and relaxed it. r²SCAN at 500 eV (PAW, Γ point, dipole correction) then relaxed it for up to 12 steps, towards 0.12 eV/Å. Atoms tagged 0 stayed where the potentials put them, and those tagged 2 moved as one body. The undoped stacks' and crystalline oxides' values were calculated beforehand in the DFT code, with the same PAW files. A threshold shift is the vacuum step of a blank, which is the same stack with a layer of HfO₂, less this stack's.", "check_against_measurements": "This method missed its check: for six elements, differences between mean shifts were 0.32 V off, where 0.25 was allowed and predicting no change gives 0.44. That supports a large change's direction, and not its size. The other quantities are unchecked. No measured shift was compared for Po.", "limits": "There is no silicon channel, gate metal or fixed charge, and the layer was put at the interface by hand. The potentials have no explicit long-range electrostatics. PET-MAD's energies favour large dipoles more than r²SCAN's do, so it probably exaggerates differences between layers. The slab's free faces can set its gap. The melt's height is fixed by an assumed volume for each oxide, which the added thickness mostly repeats.", "note": "This is one small glass. Its step scatters from glass to glass by 0.6 to 1.2 V, depending on the layer, so only the mean of many is a prediction. A state's shares are as the DFT code divides it among the atoms, and another division would give other shares.", "zero_of_the_shifts": "The blank only adds HfO₂ to HfO₂, which should shift nothing, yet its vacuum step lies 0.26 ± 0.05 V from that of the stack with no layer, for an unknown cause. So the zero of these shifts is unsure by about that much, and those from the blank were mostly more negative than the measured ones.", "threshold_shift_of_all_cells_V": {"mean": -0.697, "standard_error": 0.066, "cells": 127, "mean_from_the_stack_with_no_layer": -0.438}, "r2SCAN": {"vacuum_step_hafnia_less_silica_eV": -0.692, "slab_gap_eV": 3.61, "highest_filled_state_shares": {"O": 0.94, "Si": 0.04, "Hf": 0.0, "La": 0.01, "Po": 0.01}, "lowest_empty_state_shares": {"O": 0.47, "Si": 0.02, "Hf": 0.06, "La": 0.01, "Po": 0.44}, "threshold_shift_V": -0.453, "largest_force_left_eV_per_angstrom": 0.052, "dopants": {"La": {"effective_coordination_number": 4.42, "oxygen_bond_angstrom": 2.351, "share_of_its_oxygens_on_Si": 0.9, "share_of_its_oxygens_on_Hf": 0.0}, "Po": {"effective_coordination_number": 4.08, "oxygen_bond_angstrom": 2.119, "share_of_its_oxygens_on_Si": 0.38, "share_of_its_oxygens_on_Hf": 0.62}}, "Si_O_Si_bridges": 40, "oxygens_on_one_Si": 16, "O_O_bonds": 0}, "structure_from_the_learned_potentials": {"cell_angstrom": [10.5, 10.5, 30.0], "elements": "O O O O O O O O O Si O O Si Si O Si Si Si O O O O O O O Si O O O O O Si O O O O O O O O O O Si Si Si O Si O O O Si O O O Si Si O O Si Si Si O Si O Si Si O O Si O Si Si O Hf O O Hf Hf Hf O O Hf Hf O O O O Hf O O O O Hf Hf Hf Hf Hf O O O O Hf Hf O O O Hf O Hf O O O Hf Hf O O Hf O O Hf O Hf O O O Hf Hf O O O O O O Hf O O O O O O O O O O O La Po O O O O Po O O Po O Po O Po La O O Po O O O O", "tags": "01101110110101000101001000100111001000011100110111111101000100000100111121112212122111121122111111222112222212221121222222121221111122122212111111111111111111111111111", "positions_angstrom": [[2.528, 2.356, 7.957], [2.556, 7.986, 11.1], [9.415, 2.517, 10.768], [9.384, 2.866, 5.684], [7.331, 3.153, 14.918], [1.883, 9.521, 15.497], [5.682, 3.225, 12.876], [5.701, 1.542, 8.342], [4.104, 1.635, 10.365], [1.743, 8.58, 9.808], [9.777, 0.232, 5.954], [0.563, 4.382, 11.962], [1.121, 2.605, 8.731], [9.235, 7.558, 17.176], [4.651, 5.591, 5.414], [5.046, 5.304, 8.569], [5.757, 1.38, 6.729], [9.129, 9.215, 9.912], [10.267, 6.33, 7.77], [10.349, 8.8, 17.199], [6.161, 8.542, 8.072], [0.676, 4.146, 8.574], [3.89, 8.262, 13.234], [8.3, 8.687, 6.402], [2.06, 7.514, 8.555], [2.782, 2.344, 6.338], [2.333, 10.077, 9.504], [6.246, 7.569, 5.629], [6.214, 5.723, 7.537], [0.147, 8.624, 10.341], [4.38, 6.116, 11.866], [9.579, 4.064, 11.356], [2.756, 3.814, 5.65], [6.211, 10.37, 6.255], [8.72, 0.01, 10.785], [10.495, 1.789, 7.89], [9.468, 9.701, 8.408], [2.093, 6.323, 6.245], [4.251, 1.66, 6.116], [5.243, 8.549, 10.839], [1.516, 2.045, 10.189], [7.818, 8.174, 9.992], [6.706, 8.83, 6.575], [8.045, 3.649, 6.271], [4.077, 7.666, 11.681], [6.808, 1.958, 10.518], [3.29, 5.213, 6.233], [7.857, 1.462, 12.796], [8.518, 7.705, 15.705], [5.415, 6.533, 9.571], [2.65, 0.88, 10.524], [5.318, 3.937, 9.477], [0.455, 7.289, 14.547], [8.394, 4.161, 12.379], [1.117, 7.121, 7.284], [8.206, 1.507, 11.198], [1.428, 1.684, 5.69], [7.371, 4.934, 5.442], [9.78, 4.975, 8.536], [6.704, 2.289, 13.653], [6.162, 5.963, 5.931], [6.855, 2.518, 6.294], [9.676, 9.382, 6.838], [8.59, 4.231, 7.71], [10.389, 1.69, 6.258], [6.204, 7.983, 9.604], [3.717, 4.89, 7.763], [0.492, 8.458, 6.592], [4.838, 7.889, 14.524], [9.328, 5.112, 10.079], [5.447, 2.31, 9.726], [9.369, 7.607, 14.207], [3.515, 9.161, 24.586], [3.56, 4.301, 19.269], [3.518, 2.876, 20.724], [5.301, 5.643, 19.057], [1.766, 2.76, 24.155], [1.766, 8.009, 24.153], [8.712, 1.67, 20.313], [7.018, 6.72, 24.522], [6.175, 8.774, 14.249], [3.515, 5.345, 23.055], [5.266, 8.008, 24.154], [4.403, 2.838, 15.98], [5.18, 8.308, 18.817], [1.796, 5.571, 18.891], [10.221, 6.285, 17.202], [0.019, 0.096, 23.055], [0.056, 5.741, 20.992], [6.871, 9.93, 16.97], [0.014, 3.911, 24.579], [5.264, 9.476, 22.766], [1.719, 1.808, 20.415], [5.275, 1.705, 20.465], [5.298, 7.07, 20.516], [0.208, 9.7, 19.132], [7.037, 4.238, 19.334], [8.7, 5.32, 19.142], [0.017, 6.721, 24.522], [3.517, 1.471, 24.528], [1.766, 4.225, 22.764], [2.822, 3.927, 15.484], [3.57, 9.577, 19.337], [8.768, 9.48, 22.762], [1.768, 1.498, 22.574], [8.769, 6.75, 22.568], [8.766, 2.758, 24.148], [0.017, 9.163, 24.579], [6.936, 9.567, 19.045], [7.013, 3.909, 24.575], [5.262, 1.496, 22.568], [7.017, 1.47, 24.519], [8.755, 6.811, 20.432], [1.7, 6.912, 20.436], [5.266, 6.748, 22.57], [5.233, 3.08, 18.868], [5.264, 2.759, 24.149], [8.765, 4.228, 22.76], [8.771, 1.5, 22.566], [0.015, 5.344, 23.053], [1.768, 6.747, 22.57], [7.016, 0.093, 23.053], [7.06, 8.141, 20.581], [3.516, 3.912, 24.581], [10.442, 8.106, 20.271], [7.015, 5.345, 23.053], [3.516, 0.094, 23.059], [10.44, 2.77, 20.246], [1.872, 0.352, 18.962], [2.029, 3.065, 18.711], [3.475, 5.596, 20.875], [3.552, 0.335, 20.939], [1.769, 9.473, 22.762], [8.767, 8.011, 24.15], [8.848, 0.015, 18.993], [3.516, 6.72, 24.525], [0.016, 1.47, 24.525], [5.263, 4.226, 22.759], [5.21, 0.328, 18.944], [7.016, 9.161, 24.579], [6.979, 0.322, 20.803], [1.092, 4.0, 16.351], [7.002, 2.863, 20.835], [6.966, 5.624, 20.964], [8.489, 6.703, 13.279], [6.638, 5.428, 12.74], [7.511, 10.024, 15.078], [2.004, 8.327, 18.667], [0.1, 0.329, 20.898], [9.469, 9.162, 13.695], [8.236, 7.821, 18.413], [5.434, 6.323, 16.928], [6.65, 4.534, 17.121], [4.088, 8.026, 15.956], [0.264, 4.295, 18.205], [3.481, 8.133, 20.752], [1.666, 7.757, 16.376], [6.076, 1.022, 14.581], [2.577, 4.188, 12.392], [1.317, 9.443, 13.316], [3.722, 5.26, 16.964], [8.147, 2.671, 18.603], [6.268, 2.529, 16.638], [2.393, 0.368, 11.995], [2.719, 5.348, 14.04], [5.421, 6.342, 14.681], [2.38, 2.801, 13.827]]}, "structure_after_r2SCAN": {"cell_angstrom": [10.5, 10.5, 30.0], "elements": "O O O O O O O O O Si O O Si Si O Si Si Si O O O O O O O Si O O O O O Si O O O O O O O O O O Si Si Si O Si O O O Si O O O Si Si O O Si Si Si O Si O Si Si O O Si O Si Si O Hf O O Hf Hf Hf O O Hf Hf O O O O Hf O O O O Hf Hf Hf Hf Hf O O O O Hf Hf O O O Hf O Hf O O O Hf Hf O O Hf O O Hf O Hf O O O Hf Hf O O O O O O Hf O O O O O O O O O O O La Po O O O O Po O O Po O Po O Po La O O Po O O O O", "tags": "01101110110101000101001000100111001000011100110111111101000100000100111121112212122111121122111111222112222212221121222222121221111122122212111111111111111111111111111", "positions_angstrom": [[2.528, 2.356, 7.957], [2.544, 7.989, 11.082], [9.382, 2.561, 10.917], [9.384, 2.866, 5.684], [6.995, 3.569, 14.778], [1.739, 9.897, 15.475], [5.447, 3.313, 12.719], [5.701, 1.542, 8.342], [4.091, 1.65, 10.336], [1.728, 8.587, 9.808], [9.777, 0.232, 5.954], [0.576, 4.436, 11.951], [1.121, 2.605, 8.731], [9.11, 8.084, 17.24], [4.651, 5.591, 5.414], [5.046, 5.304, 8.569], [5.757, 1.38, 6.729], [9.106, 9.264, 9.927], [10.267, 6.33, 7.77], [10.186, 9.35, 17.208], [6.161, 8.542, 8.072], [0.676, 4.146, 8.574], [3.821, 8.477, 13.19], [8.3, 8.687, 6.402], [2.06, 7.514, 8.555], [2.782, 2.344, 6.338], [2.322, 10.087, 9.514], [6.246, 7.569, 5.629], [6.214, 5.723, 7.537], [0.132, 8.668, 10.353], [4.449, 6.259, 11.968], [9.56, 4.144, 11.401], [2.756, 3.814, 5.65], [6.211, 10.37, 6.255], [8.697, 0.063, 10.822], [10.495, 1.789, 7.89], [9.468, 9.701, 8.408], [2.093, 6.323, 6.245], [4.251, 1.66, 6.116], [5.213, 8.625, 10.806], [1.496, 2.051, 10.19], [7.795, 8.226, 10.008], [6.706, 8.83, 6.575], [8.045, 3.649, 6.271], [4.063, 7.769, 11.692], [6.797, 1.982, 10.501], [3.29, 5.213, 6.233], [7.674, 1.601, 12.846], [8.364, 8.112, 15.778], [5.373, 6.559, 9.562], [2.646, 0.903, 10.507], [5.31, 3.943, 9.461], [0.308, 7.613, 14.666], [8.369, 4.344, 12.402], [1.117, 7.121, 7.284], [8.149, 1.557, 11.261], [1.428, 1.684, 5.69], [7.371, 4.934, 5.442], [9.78, 4.975, 8.536], [6.462, 2.483, 13.614], [6.162, 5.963, 5.931], [6.855, 2.518, 6.294], [9.676, 9.382, 6.838], [8.59, 4.231, 7.71], [10.389, 1.69, 6.258], [6.179, 8.005, 9.607], [3.717, 4.89, 7.763], [0.492, 8.458, 6.592], [4.723, 8.213, 14.521], [9.332, 5.123, 10.072], [5.434, 2.326, 9.714], [9.229, 7.917, 14.297], [3.374, 9.736, 24.594], [3.422, 4.836, 19.288], [3.4, 3.438, 20.749], [5.171, 6.145, 19.072], [1.625, 3.336, 24.164], [1.626, 8.585, 24.161], [8.585, 2.208, 20.332], [6.877, 7.296, 24.53], [6.044, 9.127, 14.294], [3.374, 5.921, 23.063], [5.126, 8.584, 24.162], [4.234, 3.227, 16.046], [5.038, 8.815, 18.812], [1.674, 6.092, 18.942], [10.141, 6.854, 17.331], [-0.121, 0.671, 23.063], [-0.084, 6.288, 20.978], [6.802, 10.379, 16.989], [-0.127, 4.486, 24.587], [5.124, 10.051, 22.774], [1.607, 2.342, 20.424], [5.142, 2.242, 20.476], [5.154, 7.602, 20.525], [0.054, 10.249, 19.134], [6.9, 4.762, 19.339], [8.559, 5.843, 19.147], [-0.124, 7.297, 24.53], [3.377, 2.046, 24.536], [1.626, 4.8, 22.772], [2.576, 4.259, 15.608], [3.438, 10.118, 19.336], [8.628, 10.055, 22.77], [1.628, 2.074, 22.582], [8.629, 7.326, 22.576], [8.625, 3.334, 24.157], [-0.124, 9.738, 24.588], [6.803, 10.087, 19.066], [6.873, 4.485, 24.583], [5.122, 2.072, 22.576], [6.877, 2.045, 24.527], [8.613, 7.347, 20.448], [1.568, 7.455, 20.454], [5.125, 7.323, 22.578], [5.108, 3.58, 18.844], [5.124, 3.335, 24.157], [8.625, 4.803, 22.769], [8.631, 2.075, 22.574], [-0.125, 5.92, 23.062], [1.628, 7.322, 22.578], [6.876, 0.668, 23.061], [6.908, 8.693, 20.607], [3.376, 4.488, 24.589], [10.312, 8.656, 20.264], [6.875, 5.92, 23.062], [3.376, 0.67, 23.067], [10.319, 3.334, 20.238], [1.731, 0.879, 18.968], [1.902, 3.587, 18.73], [3.353, 6.167, 20.882], [3.41, 0.902, 20.926], [1.628, 10.049, 22.77], [8.627, 8.587, 24.158], [8.702, 0.558, 19.011], [3.375, 7.295, 24.534], [-0.124, 2.046, 24.533], [5.123, 4.801, 22.767], [5.084, 0.854, 18.945], [6.876, 9.736, 24.587], [6.844, 0.882, 20.806], [0.837, 4.45, 16.428], [6.865, 3.418, 20.839], [6.83, 6.175, 20.958], [8.368, 6.94, 13.428], [6.593, 5.54, 12.971], [7.385, 10.365, 15.092], [1.875, 8.853, 18.632], [-0.043, 0.899, 20.889], [9.311, 9.446, 13.72], [8.099, 8.339, 18.465], [5.256, 6.765, 16.946], [6.507, 5.013, 17.081], [3.926, 8.383, 15.927], [0.099, 4.81, 18.334], [3.338, 8.702, 20.754], [1.507, 8.198, 16.468], [5.93, 1.329, 14.687], [2.535, 4.193, 12.528], [1.192, 9.659, 13.321], [3.549, 5.682, 17.009], [8.049, 3.211, 18.612], [6.098, 3.012, 16.64], [2.414, 0.46, 12.005], [2.625, 5.526, 14.038], [5.33, 6.689, 14.761], [2.18, 2.959, 14.043]]}, "run_times": ["melt and quench of 2 cells with the learned potential PET-MAD, 64 runs (167 atoms): 2,121 to 5,614 s each on 4 vCPUs (AMD EPYC, Intel Xeon).", "r²SCAN relaxation, 128 runs (167 atoms): 525 to 2,650 s each on 16 vCPUs (AMD EPYC, Intel Xeon).", "HSE06 single point, 4 runs (167 atoms): 605 to 1,013 s each on 16 vCPUs (AMD EPYC)."]}